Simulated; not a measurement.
{"formula": "BaMo3Te3", "space_group": "P6_3/m", "property": "plasma frequency and Fermi velocity", "method": {"name": "r²SCAN+rVV10", "program": "The DFT code and BoltzTraP2 26.3.1", "known_error": "In our tests on 28 metals, its plasma frequencies missed the measured ones by 13% in the median and were mostly too high, most of all in the magnets Fe and FeSn, at 1.7 and 2.6 times the measured."}, "notes": ["BoltzTraP2 interpolated the bands from 3567 irreducible k-points. The sums over the Fermi surface are at 300 K, without spin–orbit coupling. The plasma frequency is Drude's, unscreened. All electrons are taken to have one mean free path λ, which isn't calculated. Correlations that make electrons heavier are left out."], "caution": "Some of these results are doubtful; see the notes after them.", "values": {"plasma_frequency_eV": 2.42, "rms_fermi_velocity_1e5_m_per_s": 3.4, "resistivity_times_mean_free_path_1e-16_ohm_m2": 37.5, "lowest_plasma_frequency_eV": 0.79, "highest_plasma_frequency_eV": 4.04, "resistivity_times_mean_free_path_along_best_axis_1e-16_ohm_m2": 15.9, "resistivity_times_mean_free_path_along_worst_axis_1e-16_ohm_m2": 117}, "structure": {"cell": {"a": 9.567, "c": 4.581}, "sites": [["Ba", "2c", "1/3", "2/3", 0.25], ["Mo", "6h", 0.032, 0.1728, 0.25], ["Te", "6h", 0.374, 0.3077, 0.25]], "relaxed_in": "r²SCAN+rVV10", "starting_structure": "a calculated one from the Open Quantum Materials Database"}, "ground_state": {"method": "r²SCAN+rVV10", "program": "dft", "energy_above_hull_meV_per_atom": 52, "magnetic_order": "none"}, "notes_on_the_results": {"notes": ["The plasma frequency is 0.79 eV in the ab plane and 4.04 along c, with a root mean square of 2.42. On their own k-mesh, these sums have 0.50 states per eV and atom at the Fermi level.", "The resistivity times λ is 117 × 10⁻¹⁶ Ω m² in the ab plane and 15.9 along c, with a harmonic mean of 37.5.", "Its free electrons move almost only along one direction. Such a metal often opens a gap by a Peierls distortion, which needs a larger cell or less symmetry than the relaxation allows."]}, "run_times": {"this_property": ["r²SCAN+rVV10 single point with band energies, 14 runs (14 atoms, 144 k-points): from 9 s (bands at 30 k-points) to 85 s (bands at 1,189 k-points) on 16 vCPUs (AMD EPYC), summing to 9.2 min.", "BoltzTraP2, band interpolation and Boltzmann transport, 5 runs (14 atoms, 6 bands): from 2 s (30 irreducible k-points) to 11 s (1,281 irreducible k-points) on 4 vCPUs (AMD EPYC), summing to 21 s.", "BoltzTraP2, band interpolation and Boltzmann transport (14 atoms, 6 bands, 3,567 irreducible k-points): 53 s on 32 vCPUs (AMD EPYC).", "Together these used 2.9 vCPU-hours."]}}